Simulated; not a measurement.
{"material": "amorphous Ta₄₀La₃₆Hf₂₄ oxide", "family": "amorphous high-κ oxides", "design": {"base": "Hf", "second": "La", "second_percent": 36, "third": "Ta", "third_percent": 40, "fourth": null, "fourth_percent": 0, "nitrogen": 0}, "nominal_atomic_percent": {"Hf": 7.95, "La": 11.92, "O": 66.89, "Ta": 13.25}, "method": "One cell of this glass, which learned potentials quenched from the melt and DFT then relaxed. One cell's values scatter about the glass's. Springs kept the hot anions from pairing. So fast a quench leaves more disorder than a real glass has, and the composition may really crystallise or unmix. VASP then calculated the cells in r²SCAN+rVV10 at one k-point, without spin. A cell counts as relaxed if no force is over 0.15 eV/Å. A learned potential proposes how the ions follow a strain or a field, and directions in which it slides are pinned. That can leave one cell's modulus a fifth too high. The moduli are Voigt's averages, an upper bound. Neighbours are counted within 1.32 times the cation's usual distance to its three nearest anions, and their means are over the cations. The mean bond length averages each kind of bond's median. The formation energy is from the elements' crystals and molecules, whose runs had their own cutoff and k-meshes, with no correction. The electrons' responses are plain r²SCAN's. The spectrum is of independent electrons on a finer mesh, with the empty bands raised by HSE06's shift. Tauc's line is fitted where α is 30,000 to 200,000 per cm, and no gap is given where it ends well below the cells' lowest transitions. The index is at 633 nm, from ε∞ in a finite field, with that spectrum's dispersion.", "check_against_measurements": {"summary": "Against measurements on dense films and bulk glasses of oxides and oxynitrides, this method's mean error, and its root-mean-square error in a change, were: density 1% low and 5% (45 cases); Young's modulus 18% low and 21% (29 cases); index 1% high and 3% (34 cases); dielectric constant κ 3% low and 37% (76 cases); Tauc gap 13% low and 23% (31 cases, and 1 with no value). Over amorphous materials of all sorts, they were 1% high and 2% for 50 bond lengths, and 1% high and 13% for 53 coordination numbers. No formation energy or thermal conductivity was compared.", "properties": {"density": {"bar": "met", "least_change_taken_as_resolved": "12%"}, "Young's modulus": {"bar": "missed, with an error in a change of 21% (23% among films), against a bar of 11% and 64% for predicting no change", "least_change_taken_as_resolved": "26%"}, "refractive index": {"bar": "missed, with an error in a change of 4.1% among films, against a bar of 3.5% and 19% for predicting no change", "least_change_taken_as_resolved": "7%"}, "dielectric constant κ": {"bar": "missed, with an error in a change of 37% (45% among films), against a bar of 15% and 90% for predicting no change", "least_change_taken_as_resolved": "57%"}, "Tauc gap": {"bar": "missed, with an error in a change of 23%, against a bar of 9% and 39% for predicting no change", "least_change_taken_as_resolved": "26%"}, "mean bond length": {"bar": "missed, with an error in a change of 2.7% among films, against a bar of 2% and 22% for predicting no change", "least_change_taken_as_resolved": "4%"}, "mean coordination number": {"bar": "missed, with an error in a change of 13% (15% among films), against a bar of 10% and 69% for predicting no change", "least_change_taken_as_resolved": "17%"}}}, "known_limit": "In the comparison with measurements, five of nine films with much La or Zr had a calculated κ of 1.6 to 1.8 times the measured one, though two of LaLuO₃ had a third too little. So a rise in κ that comes from adding either may not be real.", "atoms_in_the_cell": {"Hf": 8, "La": 12, "O": 69, "Ta": 14}, "density_g_per_cm3": 7.853, "youngs_modulus_gpa": 81.938, "mean_coordination": 6.706, "mean_bond_length_angstrom": 2.233, "formation_energy_ev_per_atom": -3.487, "static_dielectric_constant": 25.321, "refractive_index": 2.099, "tauc_gap_ev": 4.954, "bulk_modulus_gpa": 87.442, "shear_modulus_gpa": 30.487, "electronic_dielectric_constant": 4.257, "hse06_gap_between_levels_at_gamma_ev": 4.845, "failures": [], "structure_from_the_learned_potential": {"cubic_cell_side_angstrom": 11.299, "positions_angstrom": {"Hf": [[8.058, 7.695, 2.199], [5.839, 10.21, 1.933], [5.21, 7.019, 10.488], [2.767, 10.824, 2.405], [2.761, 1.816, 11.193], [7.676, 9.622, 10.412], [8.364, 6.759, 5.824], [10.265, 6.718, 10.545]], "La": [[10.14, 8.896, 7.796], [0.009, 5.765, 7.157], [10.986, 2.139, 1.767], [0.559, 9.307, 4.673], [10.642, 5.79, 3.29], [5.375, 8.223, 6.975], [3.03, 3.705, 7.853], [8.419, 2.969, 5.848], [1.902, 8.493, 10.183], [5.922, 2.34, 2.74], [4.178, 0.843, 5.41], [4.463, 7.086, 2.598]], "O": [[10.742, 1.232, 8.319], [0.526, 10.466, 6.705], [6.526, 3.542, 9.053], [7.73, 8.552, 6.825], [9.744, 5.05, 5.487], [6.253, 6.481, 8.773], [11.128, 8.445, 0.138], [0.192, 7.42, 9.03], [1.806, 6.449, 3.746], [10.25, 2.185, 10.662], [9.013, 6.285, 7.904], [3.646, 3.572, 10.259], [4.017, 9.271, 1.9], [8.712, 10.804, 5.652], [8.462, 0.119, 10.842], [9.286, 4.012, 1.967], [2.421, 10.866, 4.331], [1.726, 1.581, 9.485], [4.196, 5.343, 4.212], [6.281, 6.709, 5.447], [9.115, 3.59, 8.172], [9.266, 6.424, 1.091], [4.292, 8.569, 9.548], [8.643, 9.356, 1.105], [3.206, 10.951, 11.13], [3.107, 4.816, 1.884], [6.989, 1.338, 4.649], [10.892, 11.25, 0.5], [8.828, 10.569, 8.634], [6.843, 5.909, 1.966], [6.457, 8.645, 2.973], [2.959, 10.523, 8.492], [5.856, 10.533, 11.248], [10.239, 7.71, 5.765], [3.866, 8.018, 4.866], [3.511, 6.845, 0.296], [2.415, 1.414, 6.866], [3.561, 2.662, 3.806], [0.694, 3.575, 7.712], [8.403, 5.252, 10.4], [4.662, 2.098, 0.739], [10.144, 10.795, 3.161], [9.482, 1.943, 3.898], [0.26, 10.361, 9.388], [4.774, 1.302, 9.54], [1.92, 1.19, 1.642], [2.392, 5.655, 9.51], [8.49, 6.714, 3.854], [7.046, 3.12, 0.655], [7.4, 0.211, 2.385], [5.613, 5.052, 11.067], [2.053, 4.663, 5.56], [1.421, 3.387, 0.246], [0.72, 6.102, 0.459], [0.753, 3.749, 3.162], [6.536, 8.019, 0.208], [10.863, 4.903, 9.711], [4.081, 5.929, 6.802], [1.558, 7.548, 6.458], [4.723, 0.24, 2.96], [6.641, 4.001, 4.307], [7.387, 1.321, 7.346], [1.151, 9.608, 2.271], [8.934, 8.157, 9.892], [6.303, 10.097, 8.802], [10.243, 8.183, 2.842], [4.802, 3.294, 6.349], [5.702, 10.53, 6.301], [7.218, 4.841, 6.729]], "Ta": [[5.547, 4.856, 5.547], [8.54, 0.353, 3.915], [7.401, 10.848, 7.147], [10.612, 9.566, 1.553], [10.132, 0.31, 10.026], [1.395, 0.297, 7.986], [7.966, 4.818, 0.951], [2.231, 5.149, 0.018], [7.611, 5.148, 8.615], [2.521, 4.181, 3.617], [2.791, 6.608, 5.454], [5.519, 3.211, 10.631], [4.552, 10.769, 9.762], [10.705, 3.171, 9.026]]}}, "structure_relaxed_by_dft": {"cubic_cell_side_angstrom": 11.249, "positions_angstrom": {"Hf": [[8.03, 7.676, 2.224], [5.822, 10.151, 1.922], [5.2, 6.969, 10.419], [2.754, 10.773, 2.34], [2.714, 1.822, 11.13], [7.605, 9.597, 10.367], [8.358, 6.716, 5.812], [10.192, 6.7, 10.495]], "La": [[10.083, 8.87, 7.755], [0.042, 5.73, 7.157], [10.884, 2.089, 1.796], [0.599, 9.213, 4.622], [10.583, 5.743, 3.267], [5.361, 8.161, 6.954], [3.094, 3.673, 7.816], [8.466, 2.925, 5.877], [1.885, 8.439, 10.173], [5.908, 2.305, 2.737], [4.141, 0.802, 5.372], [4.483, 7.045, 2.582]], "O": [[10.648, 1.241, 8.223], [0.51, 10.431, 6.634], [6.505, 3.509, 9.024], [7.702, 8.52, 6.802], [9.736, 5.012, 5.477], [6.272, 6.426, 8.739], [11.029, 8.431, 0.113], [0.18, 7.411, 8.992], [1.79, 6.414, 3.733], [10.168, 2.176, 10.627], [9.005, 6.279, 7.882], [3.623, 3.613, 10.262], [4.006, 9.213, 1.862], [8.702, 10.735, 5.631], [8.367, 0.151, 10.792], [9.224, 3.991, 1.952], [2.4, 10.791, 4.278], [1.589, 1.658, 9.441], [4.196, 5.295, 4.185], [6.289, 6.656, 5.428], [9.171, 3.592, 8.183], [9.207, 6.405, 1.105], [4.285, 8.537, 9.491], [8.567, 9.346, 1.1], [3.147, 10.912, 11.109], [3.08, 4.778, 1.851], [6.952, 1.289, 4.659], [10.806, 11.195, 0.468], [8.755, 10.536, 8.598], [6.782, 5.925, 1.997], [6.44, 8.625, 3.013], [2.903, 10.504, 8.473], [5.791, 10.509, 11.189], [10.221, 7.678, 5.725], [3.874, 7.981, 4.853], [3.518, 6.801, 0.292], [2.4, 1.413, 6.839], [3.552, 2.633, 3.77], [0.773, 3.568, 7.671], [8.402, 5.226, 10.376], [4.605, 2.084, 0.757], [10.136, 10.828, 3.105], [9.424, 1.958, 3.893], [0.241, 10.342, 9.33], [4.66, 1.337, 9.506], [1.877, 1.204, 1.626], [2.421, 5.698, 9.439], [8.465, 6.648, 3.85], [7.014, 3.072, 0.663], [7.364, 0.231, 2.36], [5.661, 5.026, 11.061], [2.064, 4.629, 5.535], [1.36, 3.396, 0.197], [0.723, 6.126, 0.44], [0.734, 3.696, 3.161], [6.469, 8.003, 0.23], [10.866, 4.914, 9.662], [4.104, 5.864, 6.77], [1.584, 7.502, 6.454], [4.692, 0.222, 2.937], [6.668, 3.964, 4.267], [7.364, 1.326, 7.331], [1.15, 9.55, 2.192], [8.855, 8.131, 9.856], [6.24, 10.089, 8.755], [10.153, 8.183, 2.853], [4.822, 3.23, 6.298], [5.651, 10.464, 6.269], [7.221, 4.785, 6.706]], "Ta": [[5.567, 4.807, 5.509], [8.498, 0.347, 3.903], [7.359, 10.798, 7.098], [10.539, 9.549, 1.538], [10.034, 0.334, 9.959], [1.324, 0.31, 7.93], [7.887, 4.817, 0.958], [2.23, 5.141, 11.245], [7.642, 5.071, 8.585], [2.504, 4.15, 3.591], [2.801, 6.555, 5.434], [5.496, 3.165, 10.606], [4.494, 10.715, 9.706], [10.803, 3.154, 9.05]]}}, "run_times": ["melt and quench on the learned potential PET-MAD-S 1.6 (with VASP's single points, to correct its pressure), 6 runs (97 to 103 atoms): 6,123 to 11,143 s each on 4 vCPUs (AMD EPYC).", "r²SCAN+rVV10 relaxation in VASP, 6 runs (97 to 103 atoms): 510 to 6,084 s each on 16 vCPUs (AMD EPYC).", "r²SCAN response to a field in VASP, 4 runs (97 to 103 atoms): 1,760 to 4,376 s each on 16 vCPUs (AMD EPYC).", "r²SCAN+rVV10 force constants in VASP, 4 runs (97 to 103 atoms): 652 to 1,255 s each on 16 vCPUs (AMD EPYC, Intel Xeon).", "r²SCAN+rVV10 elastic constants in VASP, 5 runs (97 to 103 atoms): 1,685 to 2,225 s each on 16 vCPUs (AMD EPYC, Intel Xeon).", "HSE06 levels in VASP, 4 runs (97 to 103 atoms): 532 to 574 s each on 16 vCPUs (AMD EPYC).", "r²SCAN optical spectrum in VASP, 4 runs (97 to 103 atoms): 1,161 to 1,778 s each on 16 vCPUs (AMD EPYC).", "r²SCAN+rVV10 elastic constants in VASP, with no result: 2,021 s on 16 vCPUs (AMD EPYC)."]}